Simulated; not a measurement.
{"series": "Mg in the voids of amorphous conductors", "what_changes": "the host", "about": "These values are gathered from the members' own records, and the series may have further members that aren't given here. A pair of members is compared in the methods that have both. The methods disagree on it if two put it in opposite orders, each by more than any stated margin, and it's otherwise too close to tell if one is within that margin. Signs are counted likewise. A percentage is null where the mean size is within the margin. Agreement between methods doesn't show that they're right.", "quantities": [{"quantity": "the mean solution energy of an extra atom that was put into a void, against its element, in eV", "methods_and_checks": [{"for": ["amorphous Al₆₀Ti₄₀", "amorphous Co₅₀Ta₅₀", "amorphous Co₅₀Ti₅₀", "amorphous Co₅₀Zr₅₀", "amorphous Co₅₅W₄₅", "amorphous Cu₅₀Ta₅₀", "amorphous Cu₅₀Zr₅₀", "amorphous Ir₄₅Ta₅₅", "amorphous Ni₅₀Zr₅₀", "amorphous Ni₆₀Nb₄₀", "amorphous Ru₅₀Ta₅₀", "amorphous Ru₅₀Ti₅₀", "amorphous Ru₅₀Zr₅₀", "amorphous Ru₇₀Ta₃₀", "amorphous Ti₆₀Ni₄₀"], "about": "Plane-wave PAW DFT, on paths that a learned potential proposed, in cells of 100 to 120 atoms that learned potentials quenched. The other methods are single points on them, and PBEsol's and RPBE's are scaled to their own volumes. This missed its check. In 16 scored cases in glasses of metals alone, the main method's mean barrier was on average 48% from the measured activation energy of diffusion (Hahn et al., 1987; Dörner and Mehrer, 1991; Sharma et al., 1994; Faupel et al., 2003; Rigoni et al., 2024), and too low in all, where our mark was 20%. So these single hops' barriers and rates shouldn't be taken for those of long-range diffusion. Changes between guests in one glass were off by a mean of 0.18 eV, or 65% of their measured size, and 8 of the 8 over 0.3 eV had the right sign. Ag's mean barrier in CuZr was 32% over a doubtful measurement that we had set aside beforehand. No solution energy was checked. Sites differ, so in nitrides and carbides a case's mean solution energy has a standard error of about 0.24 eV (34% of its typical size), and its mean barrier one of 0.23 eV (18%). In other hosts those are 0.16 eV (26%) and 0.18 eV (16%)."}, {"for": ["amorphous Co₂₀Fe₆₀B₂₀", "amorphous Co₆₉W₁₄P₁₇", "amorphous Ni₈₀P₂₀", "amorphous Pd₈₀Si₂₀", "amorphous Ru₇₂B₂₈", "amorphous Ru₈₀P₂₀"], "about": "Plane-wave PAW DFT, on paths that a learned potential proposed, in cells of 100 to 120 atoms that learned potentials quenched. The other methods are single points on them, and PBEsol's and RPBE's are scaled to their own volumes. This missed its check. In 16 scored cases in Pd–Cu–Si and Fe–Ni–B glasses, the main method's mean barrier was on average 58% from the measured activation energy of diffusion (as tabulated by Faupel et al., Rev. Mod. Phys., 2003), and too low in all, where our mark was 25%. So these single hops' barriers and rates shouldn't be taken for those of long-range diffusion. Changes between guests in one glass were off by a mean of 0.84 eV, or 95% of their measured size, and 29 of the 45 over 0.3 eV had the right sign. No solution energy was checked. Sites differ, so in nitrides and carbides a case's mean solution energy has a standard error of about 0.24 eV (34% of its typical size), and its mean barrier one of 0.23 eV (18%). In other hosts those are 0.16 eV (26%) and 0.18 eV (16%)."}, {"for": ["amorphous Hf₄₁Si₁₁N₄₈", "amorphous MoN", "amorphous Mo₂C", "amorphous Mo₃₆Si₁₈N₄₆", "amorphous NbN", "amorphous Ru₃₇Ta₃₇N₂₆", "amorphous Ru₄₆W₂₈N₂₆", "amorphous TaB₂", "amorphous TaC", "amorphous TaN", "amorphous Ta₂N", "amorphous Ta₃₆Si₁₄N₅₀", "amorphous Ta₃₉Al₁₄N₄₇", "amorphous Ta₄N₅", "amorphous Ta₄₀W₃₅Si₂₅", "amorphous Ta₅₀N₃₂O₁₈", "amorphous Ta₅₀Si₂₀N₃₀", "amorphous Ta₇₅Si₂₅", "amorphous TiB₂", "amorphous TiN", "amorphous TiSi", "amorphous Ti₃₅Al₁₅N₅₀", "amorphous Ti₃₅Si₂₂N₄₃", "amorphous Ti₃₇Al₂₇C₃₆", "amorphous Ti₃₈B₂₅N₃₇", "amorphous Ti₄₂C₁₇N₄₁", "amorphous Ti₄₂Si₈N₅₀", "amorphous Ti₄₇N₃₃O₂₀", "amorphous VN", "amorphous WN", "amorphous WSi₂", "amorphous W₂C", "amorphous W₂N", "amorphous W₃₆Si₁₄N₅₀", "amorphous W₃₉Si₂₃N₃₈", "amorphous W₄N", "amorphous W₅₀Si₂₀N₃₀", "amorphous W₆₄B₂₀N₁₆", "amorphous ZrB₂", "amorphous Zr₄₁Si₁₁N₄₈"], "about": "Plane-wave PAW DFT, on paths that a learned potential proposed, in cells of 100 to 120 atoms that learned potentials quenched. The other methods are single points on them, and PBEsol's and RPBE's are scaled to their own volumes. This missed its check. It rests on three loose measurements of Cu's activation energy, with a mark of 25% on average. The last probably includes the energy of solution, and our mean top over the element is 58% under it. We found no value that we could use for amorphous Ta–N, Ta–Si–N, Ti–Si–N, W–N or a carbide. In 32 scored cases in metallic glasses the same barrier was on average 53% off, and too low in all. So these single hops' barriers and rates shouldn't be taken for those of long-range diffusion. No solution energy was checked. Sites differ, so in nitrides and carbides a case's mean solution energy has a standard error of about 0.24 eV (34% of its typical size), and its mean barrier one of 0.23 eV (18%). In other hosts those are 0.16 eV (26%) and 0.18 eV (16%)."}], "members": [{"member": "amorphous Al₆₀Ti₄₀"}, {"member": "amorphous Co₂₀Fe₆₀B₂₀"}, {"member": "amorphous Co₅₀Ta₅₀"}, {"member": "amorphous Co₅₀Ti₅₀"}, {"member": "amorphous Co₅₀Zr₅₀"}, {"member": "amorphous Co₅₅W₄₅"}, {"member": "amorphous Co₆₉W₁₄P₁₇"}, {"member": "amorphous Cu₅₀Ta₅₀", "note": "In 5 of 6 places it took a host atom's site.", "r²SCAN": 0.82, "PBEsol": 0.85, "RPBE": 0.77}, {"member": "amorphous Cu₅₀Zr₅₀", "note": "In 2 of 6 places it took a host atom's site.", "r²SCAN": 0.82, "PBEsol": 0.86}, {"member": "amorphous Hf₄₁Si₁₁N₄₈", "r²SCAN": 0.47, "PBEsol": 0.17, "RPBE": 0.63}, {"member": "amorphous Ir₄₅Ta₅₅", "note": "In 2 of 6 places it took a host atom's site.", "r²SCAN": 0.91, "PBEsol": 0.88, "RPBE": 0.91}, {"member": "amorphous MoN"}, {"member": "amorphous Mo₂C", "note": "In 1 of 6 places it took a host atom's site.", "PBEsol": 1.4, "RPBE": 1.51}, {"member": "amorphous Mo₃₆Si₁₈N₄₆"}, {"member": "amorphous NbN", "note": "Its record has doubts on 3 of 6 places.", "PBEsol": 0.07}, {"member": "amorphous Ni₅₀Zr₅₀", "note": "In 3 of 6 places it took a host atom's site.", "r²SCAN": 0.59, "PBEsol": 0.65, "RPBE": 0.6}, {"member": "amorphous Ni₆₀Nb₄₀", "note": "In 5 of 6 places it took a host atom's site. Its record has doubts on 1 of 6 places.", "r²SCAN": 1.14, "PBEsol": 1.15, "RPBE": 1.0}, {"member": "amorphous Ni₈₀P₂₀"}, {"member": "amorphous Pd₈₀Si₂₀", "note": "In 1 of 6 places it took a host atom's site. Its record has doubts on 1 of 6 places.", "PBEsol": -0.92, "RPBE": -1.0}, {"member": "amorphous Ru₃₇Ta₃₇N₂₆", "note": "In 1 of 6 places it took a host atom's site.", "PBEsol": 0.52, "RPBE": 0.63}, {"member": "amorphous Ru₄₆W₂₈N₂₆", "note": "Its record has doubts on 1 of 6 places.", "PBEsol": -0.64, "RPBE": -0.33}, {"member": "amorphous Ru₅₀Ta₅₀", "note": "In 2 of 6 places it took a host atom's site. Its record has doubts on 1 of 6 places.", "r²SCAN": 0.88, "PBEsol": 0.91, "RPBE": 0.87}, {"member": "amorphous Ru₅₀Ti₅₀", "note": "5 of 6 places gave a value. In 3 of 6 places it took a host atom's site.", "PBEsol": 0.7, "RPBE": 0.65}, {"member": "amorphous Ru₅₀Zr₅₀", "note": "In 2 of 6 places it took a host atom's site. Its record has doubts on 1 of 6 places.", "r²SCAN": 0.49, "PBEsol": 0.41, "RPBE": 0.43}, {"member": "amorphous Ru₇₀Ta₃₀", "note": "In 3 of 6 places it took a host atom's site. Its record has doubts on 1 of 6 places.", "r²SCAN": 0.67, "PBEsol": 0.66, "RPBE": 0.63}, {"member": "amorphous Ru₇₂B₂₈", "note": "In 2 of 6 places it took a host atom's site. Its record has doubts on 1 of 6 places.", "PBEsol": 0.83, "RPBE": 0.73}, {"member": "amorphous Ru₈₀P₂₀", "note": "In 3 of 6 places it took a host atom's site. Its record has doubts on 2 of 6 places."}, {"member": "amorphous TaB₂", "note": "Its record has doubts on 2 of 6 places.", "r²SCAN": 1.09, "PBEsol": 0.98, "RPBE": 1.14}, {"member": "amorphous TaC", "note": "Its record has doubts on 4 of 6 places.", "PBEsol": -0.77, "RPBE": -0.35}, {"member": "amorphous TaN", "note": "Its record has doubts on 2 of 6 places.", "r²SCAN": 0.36, "PBEsol": 0.11, "RPBE": 0.52}, {"member": "amorphous Ta₂N", "note": "In 1 of 6 places it took a host atom's site. Its record has doubts on 2 of 6 places.", "r²SCAN": 0.6, "RPBE": 0.71}, {"member": "amorphous Ta₃₆Si₁₄N₅₀", "note": "Its record has doubts on 4 of 6 places.", "r²SCAN": -0.8, "PBEsol": -0.96}, {"member": "amorphous Ta₃₉Al₁₄N₄₇", "PBEsol": 0.57, "RPBE": 0.92}, {"member": "amorphous Ta₄N₅", "note": "Its record has doubts on 3 of 6 places.", "PBEsol": -0.4, "RPBE": 0.13}, {"member": "amorphous Ta₄₀W₃₅Si₂₅", "note": "In 1 of 6 places it took a host atom's site. Its record has doubts on 3 of 6 places.", "r²SCAN": 2.03, "PBEsol": 2.0, "RPBE": 2.01}, {"member": "amorphous Ta₅₀N₃₂O₁₈", "note": "Its record has doubts on 2 of 6 places.", "r²SCAN": -1.34, "PBEsol": -1.31, "RPBE": -0.82}, {"member": "amorphous Ta₅₀Si₂₀N₃₀", "note": "In 1 of 6 places it took a host atom's site. Its record has doubts on 2 of 6 places.", "r²SCAN": 0.73, "PBEsol": 0.67, "RPBE": 0.82}, {"member": "amorphous Ta₇₅Si₂₅", "note": "In 2 of 6 places it took a host atom's site. Its record has doubts on 1 of 6 places.", "r²SCAN": 2.47, "PBEsol": 2.44, "RPBE": 2.37}, {"member": "amorphous TiB₂", "note": "In 2 of 6 places it took a host atom's site. Its record has doubts on 3 of 6 places.", "r²SCAN": 0.3, "PBEsol": 0.12, "RPBE": 0.36}, {"member": "amorphous TiN", "note": "Its record has doubts on 1 of 4 places.", "r²SCAN": 0.22, "PBEsol": -0.08, "RPBE": 0.36}, {"member": "amorphous TiSi", "note": "In 3 of 6 places it took a host atom's site.", "r²SCAN": 1.09, "PBEsol": 1.15, "RPBE": 1.06}, {"member": "amorphous Ti₃₅Al₁₅N₅₀", "note": "In 1 of 6 places it took a host atom's site. Its record has doubts on 1 of 6 places.", "r²SCAN": 0.02, "PBEsol": -0.25, "RPBE": 0.19}, {"member": "amorphous Ti₃₅Si₂₂N₄₃"}, {"member": "amorphous Ti₃₇Al₂₇C₃₆", "note": "In 4 of 6 places it took a host atom's site.", "PBEsol": 0.65, "RPBE": 0.75}, {"member": "amorphous Ti₃₈B₂₅N₃₇", "note": "Its record has doubts on 2 of 6 places.", "PBEsol": -0.47, "RPBE": -0.06}, {"member": "amorphous Ti₄₂C₁₇N₄₁", "r²SCAN": -0.73, "PBEsol": -0.96, "RPBE": -0.41}, {"member": "amorphous Ti₄₂Si₈N₅₀", "PBEsol": -0.77}, {"member": "amorphous Ti₄₇N₃₃O₂₀", "note": "Its record has doubts on 2 of 6 places.", "r²SCAN": -0.08, "RPBE": 0.25}, {"member": "amorphous Ti₆₀Ni₄₀"}, {"member": "amorphous VN"}, {"member": "amorphous WN", "note": "Its record has doubts on 3 of 6 places.", "RPBE": -0.89}, {"member": "amorphous WSi₂", "note": "In 2 of 6 places it took a host atom's site. Its record has doubts on 1 of 6 places.", "r²SCAN": -0.01, "PBEsol": 0.01, "RPBE": 0.07}, {"member": "amorphous W₂C", "note": "In 4 of 6 places it took a host atom's site. Its record has doubts on 1 of 6 places.", "PBEsol": 0.98, "RPBE": 1.03}, {"member": "amorphous W₂N"}, {"member": "amorphous W₃₆Si₁₄N₅₀", "note": "Its record has doubts on 1 of 6 places.", "r²SCAN": -1.66, "PBEsol": -1.64, "RPBE": -1.16}, {"member": "amorphous W₃₉Si₂₃N₃₈", "note": "Its record has doubts on 3 of 6 places.", "r²SCAN": -1.15, "PBEsol": -1.22, "RPBE": -0.83}, {"member": "amorphous W₄N", "note": "In 1 of 6 places it took a host atom's site. Its record has doubts on 1 of 6 places.", "r²SCAN": 1.3, "PBEsol": 1.28, "RPBE": 1.36}, {"member": "amorphous W₅₀Si₂₀N₃₀", "note": "In 1 of 6 places it took a host atom's site. Its record has doubts on 2 of 6 places.", "r²SCAN": -0.3}, {"member": "amorphous W₆₄B₂₀N₁₆", "note": "In 1 of 6 places it took a host atom's site. Its record has doubts on 1 of 6 places.", "r²SCAN": 0.7, "PBEsol": 0.67, "RPBE": 0.86}, {"member": "amorphous ZrB₂", "note": "In 2 of 6 places it took a host atom's site.", "PBEsol": 1.08}, {"member": "amorphous Zr₄₁Si₁₁N₄₈", "note": "Its record has doubts on 1 of 6 places.", "PBEsol": -0.04, "RPBE": 0.35}]}, {"quantity": "the mean barrier of the lowest single hop that was found from where it came to rest, in eV", "methods_and_checks": [{"for": ["amorphous Al₆₀Ti₄₀", "amorphous Co₅₀Ta₅₀", "amorphous Co₅₀Ti₅₀", "amorphous Co₅₀Zr₅₀", "amorphous Co₅₅W₄₅", "amorphous Cu₅₀Ta₅₀", "amorphous Cu₅₀Zr₅₀", "amorphous Ir₄₅Ta₅₅", "amorphous Ni₅₀Zr₅₀", "amorphous Ni₆₀Nb₄₀", "amorphous Ru₅₀Ta₅₀", "amorphous Ru₅₀Ti₅₀", "amorphous Ru₅₀Zr₅₀", "amorphous Ru₇₀Ta₃₀", "amorphous Ti₆₀Ni₄₀"], "about": "Plane-wave PAW DFT, on paths that a learned potential proposed, in cells of 100 to 120 atoms that learned potentials quenched. The other methods are single points on them, and PBEsol's and RPBE's are scaled to their own volumes. This missed its check. In 16 scored cases in glasses of metals alone, the main method's mean barrier was on average 48% from the measured activation energy of diffusion (Hahn et al., 1987; Dörner and Mehrer, 1991; Sharma et al., 1994; Faupel et al., 2003; Rigoni et al., 2024), and too low in all, where our mark was 20%. So these single hops' barriers and rates shouldn't be taken for those of long-range diffusion. Changes between guests in one glass were off by a mean of 0.18 eV, or 65% of their measured size, and 8 of the 8 over 0.3 eV had the right sign. Ag's mean barrier in CuZr was 32% over a doubtful measurement that we had set aside beforehand. No solution energy was checked. Sites differ, so in nitrides and carbides a case's mean solution energy has a standard error of about 0.24 eV (34% of its typical size), and its mean barrier one of 0.23 eV (18%). In other hosts those are 0.16 eV (26%) and 0.18 eV (16%)."}, {"for": ["amorphous Co₂₀Fe₆₀B₂₀", "amorphous Co₆₉W₁₄P₁₇", "amorphous Ni₈₀P₂₀", "amorphous Pd₈₀Si₂₀", "amorphous Ru₇₂B₂₈", "amorphous Ru₈₀P₂₀"], "about": "Plane-wave PAW DFT, on paths that a learned potential proposed, in cells of 100 to 120 atoms that learned potentials quenched. The other methods are single points on them, and PBEsol's and RPBE's are scaled to their own volumes. This missed its check. In 16 scored cases in Pd–Cu–Si and Fe–Ni–B glasses, the main method's mean barrier was on average 58% from the measured activation energy of diffusion (as tabulated by Faupel et al., Rev. Mod. Phys., 2003), and too low in all, where our mark was 25%. So these single hops' barriers and rates shouldn't be taken for those of long-range diffusion. Changes between guests in one glass were off by a mean of 0.84 eV, or 95% of their measured size, and 29 of the 45 over 0.3 eV had the right sign. No solution energy was checked. Sites differ, so in nitrides and carbides a case's mean solution energy has a standard error of about 0.24 eV (34% of its typical size), and its mean barrier one of 0.23 eV (18%). In other hosts those are 0.16 eV (26%) and 0.18 eV (16%)."}, {"for": ["amorphous Hf₄₁Si₁₁N₄₈", "amorphous MoN", "amorphous Mo₂C", "amorphous Mo₃₆Si₁₈N₄₆", "amorphous NbN", "amorphous Ru₃₇Ta₃₇N₂₆", "amorphous Ru₄₆W₂₈N₂₆", "amorphous TaB₂", "amorphous TaC", "amorphous TaN", "amorphous Ta₂N", "amorphous Ta₃₆Si₁₄N₅₀", "amorphous Ta₃₉Al₁₄N₄₇", "amorphous Ta₄N₅", "amorphous Ta₄₀W₃₅Si₂₅", "amorphous Ta₅₀N₃₂O₁₈", "amorphous Ta₅₀Si₂₀N₃₀", "amorphous Ta₇₅Si₂₅", "amorphous TiB₂", "amorphous TiN", "amorphous TiSi", "amorphous Ti₃₅Al₁₅N₅₀", "amorphous Ti₃₅Si₂₂N₄₃", "amorphous Ti₃₇Al₂₇C₃₆", "amorphous Ti₃₈B₂₅N₃₇", "amorphous Ti₄₂C₁₇N₄₁", "amorphous Ti₄₂Si₈N₅₀", "amorphous Ti₄₇N₃₃O₂₀", "amorphous VN", "amorphous WN", "amorphous WSi₂", "amorphous W₂C", "amorphous W₂N", "amorphous W₃₆Si₁₄N₅₀", "amorphous W₃₉Si₂₃N₃₈", "amorphous W₄N", "amorphous W₅₀Si₂₀N₃₀", "amorphous W₆₄B₂₀N₁₆", "amorphous ZrB₂", "amorphous Zr₄₁Si₁₁N₄₈"], "about": "Plane-wave PAW DFT, on paths that a learned potential proposed, in cells of 100 to 120 atoms that learned potentials quenched. The other methods are single points on them, and PBEsol's and RPBE's are scaled to their own volumes. This missed its check. It rests on three loose measurements of Cu's activation energy, with a mark of 25% on average. The last probably includes the energy of solution, and our mean top over the element is 58% under it. We found no value that we could use for amorphous Ta–N, Ta–Si–N, Ti–Si–N, W–N or a carbide. In 32 scored cases in metallic glasses the same barrier was on average 53% off, and too low in all. So these single hops' barriers and rates shouldn't be taken for those of long-range diffusion. No solution energy was checked. Sites differ, so in nitrides and carbides a case's mean solution energy has a standard error of about 0.24 eV (34% of its typical size), and its mean barrier one of 0.23 eV (18%). In other hosts those are 0.16 eV (26%) and 0.18 eV (16%)."}], "members": [{"member": "amorphous Al₆₀Ti₄₀"}, {"member": "amorphous Co₂₀Fe₆₀B₂₀"}, {"member": "amorphous Co₅₀Ta₅₀"}, {"member": "amorphous Co₅₀Ti₅₀"}, {"member": "amorphous Co₅₀Zr₅₀"}, {"member": "amorphous Co₅₅W₄₅"}, {"member": "amorphous Co₆₉W₁₄P₁₇"}, {"member": "amorphous Cu₅₀Ta₅₀", "note": "In 5 of 6 places it took a host atom's site.", "r²SCAN": 1.4, "RPBE": 1.3}, {"member": "amorphous Cu₅₀Zr₅₀", "note": "In 2 of 6 places it took a host atom's site.", "r²SCAN": 0.73, "PBEsol": 0.67, "RPBE": 0.64}, {"member": "amorphous Hf₄₁Si₁₁N₄₈", "r²SCAN": 1.34, "PBEsol": 1.42, "RPBE": 1.26}, {"member": "amorphous Ir₄₅Ta₅₅", "note": "In 2 of 6 places it took a host atom's site.", "r²SCAN": 1.61, "PBEsol": 1.57, "RPBE": 1.51}, {"member": "amorphous MoN", "note": "In 1 of 6 places it took a host atom's site. Its record has doubts on 1 of 6 places.", "r²SCAN": 1.56, "PBEsol": 1.58, "RPBE": 1.38}, {"member": "amorphous Mo₂C", "note": "In 1 of 6 places it took a host atom's site.", "r²SCAN": 2.22, "PBEsol": 2.2, "RPBE": 2.08}, {"member": "amorphous Mo₃₆Si₁₈N₄₆"}, {"member": "amorphous NbN", "note": "Its record has doubts on 3 of 6 places.", "r²SCAN": 1.51, "PBEsol": 1.36, "RPBE": 1.37}, {"member": "amorphous Ni₅₀Zr₅₀", "note": "In 3 of 6 places it took a host atom's site.", "PBEsol": 1.03, "RPBE": 0.96}, {"member": "amorphous Ni₆₀Nb₄₀", "note": "In 5 of 6 places it took a host atom's site. Its record has doubts on 1 of 6 places.", "r²SCAN": 1.59, "PBEsol": 1.63, "RPBE": 1.52}, {"member": "amorphous Ni₈₀P₂₀"}, {"member": "amorphous Pd₈₀Si₂₀", "note": "In 1 of 6 places it took a host atom's site. Its record has doubts on 1 of 6 places.", "r²SCAN": 0.89, "PBEsol": 1.0, "RPBE": 0.81}, {"member": "amorphous Ru₃₇Ta₃₇N₂₆", "note": "In 1 of 6 places it took a host atom's site.", "r²SCAN": 1.77, "PBEsol": 1.72, "RPBE": 1.61}, {"member": "amorphous Ru₄₆W₂₈N₂₆", "note": "Its record has doubts on 1 of 6 places.", "r²SCAN": 1.3, "PBEsol": 1.36, "RPBE": 1.16}, {"member": "amorphous Ru₅₀Ta₅₀", "note": "In 2 of 6 places it took a host atom's site. Its record has doubts on 1 of 6 places.", "r²SCAN": 1.52, "PBEsol": 1.52}, {"member": "amorphous Ru₅₀Ti₅₀", "note": "5 of 6 places gave a value. In 3 of 6 places it took a host atom's site.", "r²SCAN": 0.8, "PBEsol": 0.75, "RPBE": 0.75}, {"member": "amorphous Ru₅₀Zr₅₀", "note": "In 2 of 6 places it took a host atom's site. Its record has doubts on 1 of 6 places.", "r²SCAN": 1.24, "PBEsol": 1.26, "RPBE": 1.18}, {"member": "amorphous Ru₇₀Ta₃₀", "note": "In 3 of 6 places it took a host atom's site. Its record has doubts on 1 of 6 places.", "r²SCAN": 1.74, "PBEsol": 1.88, "RPBE": 1.69}, {"member": "amorphous Ru₇₂B₂₈", "note": "In 2 of 6 places it took a host atom's site. Its record has doubts on 1 of 6 places.", "r²SCAN": 2.04, "PBEsol": 2.17, "RPBE": 1.94}, {"member": "amorphous Ru₈₀P₂₀", "note": "In 3 of 6 places it took a host atom's site. Its record has doubts on 2 of 6 places.", "r²SCAN": 1.34, "RPBE": 1.22}, {"member": "amorphous TaB₂", "note": "Its record has doubts on 2 of 6 places.", "r²SCAN": 2.29, "PBEsol": 2.28, "RPBE": 2.11}, {"member": "amorphous TaC", "note": "Its record has doubts on 4 of 6 places.", "r²SCAN": 1.93, "PBEsol": 1.9, "RPBE": 1.81}, {"member": "amorphous TaN", "note": "Its record has doubts on 2 of 6 places.", "r²SCAN": 1.69, "PBEsol": 1.68, "RPBE": 1.52}, {"member": "amorphous Ta₂N", "note": "In 1 of 6 places it took a host atom's site. Its record has doubts on 2 of 6 places.", "r²SCAN": 2.0, "PBEsol": 1.93, "RPBE": 1.82}, {"member": "amorphous Ta₃₆Si₁₄N₅₀", "note": "Its record has doubts on 4 of 6 places.", "r²SCAN": 2.03, "PBEsol": 1.8, "RPBE": 1.83}, {"member": "amorphous Ta₃₉Al₁₄N₄₇", "r²SCAN": 1.24, "PBEsol": 1.13, "RPBE": 1.07}, {"member": "amorphous Ta₄N₅", "note": "Its record has doubts on 3 of 6 places.", "r²SCAN": 1.24, "PBEsol": 1.22, "RPBE": 1.09}, {"member": "amorphous Ta₄₀W₃₅Si₂₅", "note": "In 1 of 6 places it took a host atom's site. Its record has doubts on 3 of 6 places.", "r²SCAN": 1.06, "PBEsol": 1.01, "RPBE": 0.99}, {"member": "amorphous Ta₅₀N₃₂O₁₈", "note": "Its record has doubts on 2 of 6 places.", "PBEsol": 1.35, "RPBE": 1.24}, {"member": "amorphous Ta₅₀Si₂₀N₃₀", "note": "In 1 of 6 places it took a host atom's site. Its record has doubts on 2 of 6 places.", "PBEsol": 1.68, "RPBE": 1.54}, {"member": "amorphous Ta₇₅Si₂₅", "note": "In 2 of 6 places it took a host atom's site. Its record has doubts on 1 of 6 places.", "PBEsol": 0.95, "RPBE": 0.98}, {"member": "amorphous TiB₂", "note": "In 2 of 6 places it took a host atom's site. Its record has doubts on 3 of 6 places.", "r²SCAN": 4.02, "PBEsol": 4.21, "RPBE": 3.86}, {"member": "amorphous TiN", "note": "Its record has doubts on 1 of 4 places.", "r²SCAN": 1.8, "PBEsol": 1.71, "RPBE": 1.61}, {"member": "amorphous TiSi", "note": "In 3 of 6 places it took a host atom's site.", "r²SCAN": 1.16, "PBEsol": 1.22, "RPBE": 1.1}, {"member": "amorphous Ti₃₅Al₁₅N₅₀", "note": "In 1 of 6 places it took a host atom's site. Its record has doubts on 1 of 6 places.", "r²SCAN": 1.58, "PBEsol": 1.48}, {"member": "amorphous Ti₃₅Si₂₂N₄₃"}, {"member": "amorphous Ti₃₇Al₂₇C₃₆", "note": "In 4 of 6 places it took a host atom's site.", "r²SCAN": 1.25, "PBEsol": 1.18}, {"member": "amorphous Ti₃₈B₂₅N₃₇", "note": "Its record has doubts on 2 of 6 places.", "r²SCAN": 1.53, "PBEsol": 1.42, "RPBE": 1.41}, {"member": "amorphous Ti₄₂C₁₇N₄₁", "r²SCAN": 0.9, "PBEsol": 0.84, "RPBE": 0.85}, {"member": "amorphous Ti₄₂Si₈N₅₀", "r²SCAN": 1.49, "PBEsol": 1.41, "RPBE": 1.34}, {"member": "amorphous Ti₄₇N₃₃O₂₀", "note": "Its record has doubts on 2 of 6 places.", "r²SCAN": 1.18, "PBEsol": 1.23, "RPBE": 1.07}, {"member": "amorphous Ti₆₀Ni₄₀"}, {"member": "amorphous VN"}, {"member": "amorphous WN", "note": "Its record has doubts on 3 of 6 places.", "r²SCAN": 1.76, "PBEsol": 1.7, "RPBE": 1.64}, {"member": "amorphous WSi₂", "note": "In 2 of 6 places it took a host atom's site. Its record has doubts on 1 of 6 places.", "r²SCAN": 1.17, "PBEsol": 1.19, "RPBE": 1.07}, {"member": "amorphous W₂C", "note": "In 4 of 6 places it took a host atom's site. Its record has doubts on 1 of 6 places.", "r²SCAN": 2.94, "PBEsol": 3.08, "RPBE": 2.79}, {"member": "amorphous W₂N", "note": "Its record has doubts on 2 of 6 places.", "r²SCAN": 1.74, "PBEsol": 1.72, "RPBE": 1.52}, {"member": "amorphous W₃₆Si₁₄N₅₀", "note": "Its record has doubts on 1 of 6 places.", "r²SCAN": 1.28, "PBEsol": 1.3, "RPBE": 1.07}, {"member": "amorphous W₃₉Si₂₃N₃₈", "note": "Its record has doubts on 3 of 6 places.", "r²SCAN": 2.01, "PBEsol": 1.95, "RPBE": 1.92}, {"member": "amorphous W₄N", "note": "In 1 of 6 places it took a host atom's site. Its record has doubts on 1 of 6 places.", "r²SCAN": 1.33, "PBEsol": 1.23, "RPBE": 1.16}, {"member": "amorphous W₅₀Si₂₀N₃₀", "note": "In 1 of 6 places it took a host atom's site. Its record has doubts on 2 of 6 places.", "PBEsol": 1.99, "RPBE": 1.8}, {"member": "amorphous W₆₄B₂₀N₁₆", "note": "In 1 of 6 places it took a host atom's site. Its record has doubts on 1 of 6 places.", "r²SCAN": 2.29, "PBEsol": 2.34, "RPBE": 2.14}, {"member": "amorphous ZrB₂", "note": "In 2 of 6 places it took a host atom's site.", "r²SCAN": 2.1, "PBEsol": 2.23, "RPBE": 2.03}, {"member": "amorphous Zr₄₁Si₁₁N₄₈", "note": "Its record has doubts on 1 of 6 places.", "r²SCAN": 1.09, "PBEsol": 1.05, "RPBE": 0.96}]}, {"quantity": "the mean energy at that hop's top, against the guest's element, in eV", "methods_and_checks": [{"for": ["amorphous Al₆₀Ti₄₀", "amorphous Co₅₀Ta₅₀", "amorphous Co₅₀Ti₅₀", "amorphous Co₅₀Zr₅₀", "amorphous Co₅₅W₄₅", "amorphous Cu₅₀Ta₅₀", "amorphous Cu₅₀Zr₅₀", "amorphous Ir₄₅Ta₅₅", "amorphous Ni₅₀Zr₅₀", "amorphous Ni₆₀Nb₄₀", "amorphous Ru₅₀Ta₅₀", "amorphous Ru₅₀Ti₅₀", "amorphous Ru₅₀Zr₅₀", "amorphous Ru₇₀Ta₃₀", "amorphous Ti₆₀Ni₄₀"], "about": "Plane-wave PAW DFT, on paths that a learned potential proposed, in cells of 100 to 120 atoms that learned potentials quenched. The other methods are single points on them, and PBEsol's and RPBE's are scaled to their own volumes. This missed its check. In 16 scored cases in glasses of metals alone, the main method's mean barrier was on average 48% from the measured activation energy of diffusion (Hahn et al., 1987; Dörner and Mehrer, 1991; Sharma et al., 1994; Faupel et al., 2003; Rigoni et al., 2024), and too low in all, where our mark was 20%. So these single hops' barriers and rates shouldn't be taken for those of long-range diffusion. Changes between guests in one glass were off by a mean of 0.18 eV, or 65% of their measured size, and 8 of the 8 over 0.3 eV had the right sign. Ag's mean barrier in CuZr was 32% over a doubtful measurement that we had set aside beforehand. No solution energy was checked. Sites differ, so in nitrides and carbides a case's mean solution energy has a standard error of about 0.24 eV (34% of its typical size), and its mean barrier one of 0.23 eV (18%). In other hosts those are 0.16 eV (26%) and 0.18 eV (16%)."}, {"for": ["amorphous Co₂₀Fe₆₀B₂₀", "amorphous Co₆₉W₁₄P₁₇", "amorphous Ni₈₀P₂₀", "amorphous Pd₈₀Si₂₀", "amorphous Ru₇₂B₂₈", "amorphous Ru₈₀P₂₀"], "about": "Plane-wave PAW DFT, on paths that a learned potential proposed, in cells of 100 to 120 atoms that learned potentials quenched. The other methods are single points on them, and PBEsol's and RPBE's are scaled to their own volumes. This missed its check. In 16 scored cases in Pd–Cu–Si and Fe–Ni–B glasses, the main method's mean barrier was on average 58% from the measured activation energy of diffusion (as tabulated by Faupel et al., Rev. Mod. Phys., 2003), and too low in all, where our mark was 25%. So these single hops' barriers and rates shouldn't be taken for those of long-range diffusion. Changes between guests in one glass were off by a mean of 0.84 eV, or 95% of their measured size, and 29 of the 45 over 0.3 eV had the right sign. No solution energy was checked. Sites differ, so in nitrides and carbides a case's mean solution energy has a standard error of about 0.24 eV (34% of its typical size), and its mean barrier one of 0.23 eV (18%). In other hosts those are 0.16 eV (26%) and 0.18 eV (16%)."}, {"for": ["amorphous Hf₄₁Si₁₁N₄₈", "amorphous MoN", "amorphous Mo₂C", "amorphous Mo₃₆Si₁₈N₄₆", "amorphous NbN", "amorphous Ru₃₇Ta₃₇N₂₆", "amorphous Ru₄₆W₂₈N₂₆", "amorphous TaB₂", "amorphous TaC", "amorphous TaN", "amorphous Ta₂N", "amorphous Ta₃₆Si₁₄N₅₀", "amorphous Ta₃₉Al₁₄N₄₇", "amorphous Ta₄N₅", "amorphous Ta₄₀W₃₅Si₂₅", "amorphous Ta₅₀N₃₂O₁₈", "amorphous Ta₅₀Si₂₀N₃₀", "amorphous Ta₇₅Si₂₅", "amorphous TiB₂", "amorphous TiN", "amorphous TiSi", "amorphous Ti₃₅Al₁₅N₅₀", "amorphous Ti₃₅Si₂₂N₄₃", "amorphous Ti₃₇Al₂₇C₃₆", "amorphous Ti₃₈B₂₅N₃₇", "amorphous Ti₄₂C₁₇N₄₁", "amorphous Ti₄₂Si₈N₅₀", "amorphous Ti₄₇N₃₃O₂₀", "amorphous VN", "amorphous WN", "amorphous WSi₂", "amorphous W₂C", "amorphous W₂N", "amorphous W₃₆Si₁₄N₅₀", "amorphous W₃₉Si₂₃N₃₈", "amorphous W₄N", "amorphous W₅₀Si₂₀N₃₀", "amorphous W₆₄B₂₀N₁₆", "amorphous ZrB₂", "amorphous Zr₄₁Si₁₁N₄₈"], "about": "Plane-wave PAW DFT, on paths that a learned potential proposed, in cells of 100 to 120 atoms that learned potentials quenched. The other methods are single points on them, and PBEsol's and RPBE's are scaled to their own volumes. This missed its check. It rests on three loose measurements of Cu's activation energy, with a mark of 25% on average. The last probably includes the energy of solution, and our mean top over the element is 58% under it. We found no value that we could use for amorphous Ta–N, Ta–Si–N, Ti–Si–N, W–N or a carbide. In 32 scored cases in metallic glasses the same barrier was on average 53% off, and too low in all. So these single hops' barriers and rates shouldn't be taken for those of long-range diffusion. No solution energy was checked. Sites differ, so in nitrides and carbides a case's mean solution energy has a standard error of about 0.24 eV (34% of its typical size), and its mean barrier one of 0.23 eV (18%). In other hosts those are 0.16 eV (26%) and 0.18 eV (16%)."}]}]}